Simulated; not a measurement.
{"formula": "Cd2ZnSe2S", "space_group": "Cmc2_1", "property": "point defect", "of": {"defect": "S vacancy"}, "method": {"name": "DD-RSH-CAM supercell at one k-point, with the atoms held where r²SCAN+rVV10 left them after a search in PBEsol, and corrected for its size", "program": "VASP 6.6.1, with our DFT code for the band gap and the permittivities, and pydefect 0.10.1 for the correction", "known_error": "Seven anion vacancies' levels were 0.2 eV from measured ones on average."}, "notes": ["Charges from +2 to 0 were calculated, in a supercell of 48 atoms whose images lie 9.8 Å apart. There, at one mean-value k-point, away from Γ, VASP relaxed seven defect structures with PBEsol, and then, with r²SCAN+rVV10, the best at each charge that the defect held. A relaxation stops, often at its first step in the second functional, once it is predicted to gain under 4 meV more in the first or 8 meV in the second, and that gain is counted. One that runs out of steps may have up to 50 meV left. The size correction (after Kumagai and Oba) uses a static permittivity of 9.2 to 9.8 by axis.", "The remaining notes are on the crystal's structure and ground state.", "The gap in r²SCAN+rVV10 is typically 20 to 30% too narrow, by our tests."], "caution": "Some of these results are doubtful; see the notes after them.", "values": {"host_band_gap_eV": 2.58, "stable_charges": [2, 0], "further_charges_may_be_stable": true, "transition_levels": [{"charges": "+2/0", "above_valence_band_eV": 1.33, "below_conduction_band_eV": 1.25}]}, "structure": {"cell": {"a": 12.505, "b": 7.166, "c": 6.708}, "sites": [["Cd", "8b", 0.1588, 0.1754, 0], ["Zn", "4a", 0, 0.3515, 0.4833], ["Se", "8b", 0.1557, 0.1793, 0.6059], ["S", "4a", 0, 0.3563, 0.1348]], "relaxed_in": "r²SCAN+rVV10", "starting_structure": "a calculated one from the Alexandria database"}, "ground_state": {"method": "r²SCAN+rVV10", "program": "our DFT code", "energy_above_hull_meV_per_atom": 22, "magnetic_order": "none"}, "notes_on_the_results": {"notes": ["VASP then ran DD-RSH-CAM on three of the defect's structures and on the perfect cell, with the atoms held. Those are the states that were stable in r²SCAN or might become so, and the hybrid hasn't tested any other charge. The valence-band top is the perfect cell's highest level, moved by r²SCAN's step from its k-point to the true top, and the gap of 2.6 eV is DD-RSH-CAM's by our DFT code. DD-RSH-CAM's share of exact exchange falls from 100% at short range to 16% at long range, which is the inverse of the crystal's electronic permittivity, and is half way between at 0.4 Å.", "As the Fermi level rises through the gap, the defect's charge goes from +2 to 0. (+2/0) lies 1.33 eV above the valence-band top and 1.25 eV below the conduction-band bottom. It takes more than one electron at once (negative U), and there the charge +1 lies 0.37 eV higher. No negative state was found to be stable in the gap.", "Counting from the valence-band top, the study from r²SCAN+rVV10's energies, in HSE06's gap of 2.0 eV, has (+2/0) at 0.82 eV. That puts (+2/0) 1.20 eV below HSE06's conduction-band bottom.", "At a charge of +2, its 2 nearest Zn (at first 2.33 Å away) move about 0.65 Å outwards, and its 2 nearest Cd (at first 2.54 Å away) move about 0.6 Å outwards. At a charge of 0, its 2 nearest Zn (at first 2.33 Å away) move by up to 0.7 Å outwards and 0.3 Å inwards, and its 2 nearest Cd (at first 2.54 Å away) move about 0.6 Å inwards.", "At a charge of +1, DD-RSH-CAM leaves a force of 0.7 eV/Å, net of any in the perfect cell, on an atom of a localised state that misses being stable by 0.37 eV, so that state might gain up to some tenths of an eV by relaxing.", "No run was made at a negative charge, since the search stops where PBEsol shows no level of the defect's own for more electrons, so such a state isn't ruled out."]}, "run_times": {"this_property": ["Our DFT code, r²SCAN DFPT permittivity and Born charges with their ground state (12 atoms, 96 k-points, further k-points of its own for the field's response): 3.4 min on 4 vCPUs (Intel Xeon 6975P-C).", "Our DFT code, RPA@r²SCAN dielectric matrix at one q-point with its ground state (12 atoms, 4 k-points, 1,254 empty bands, 150 eV screening cutoff): 63 s on 16 vCPUs (AMD EPYC).", "Our DFT code, DD-RSH-CAM single point (12 atoms, 64 k-points): 3.2 min on 16 vCPUs (AMD EPYC).", "Our DFT code, r²SCAN single point, 2 runs (12 atoms): 9 s (36 k-points) and 20 s (128 k-points) on 4 vCPUs (AMD EPYC).", "Our DFT code, r²SCAN single point with band energies, 3 runs (12 atoms, 36 k-points): from 10 s (bands at 4 k-points) to 27 s (bands at 57 k-points) on 4 vCPUs (AMD EPYC), summing to 47 s.", "Our DFT code, HSE06 single point (12 atoms, 36 k-points): 69 s on 16 vCPUs (AMD EPYC).", "Our DFT code, r²SCAN single point with band energies (12 atoms, 64 k-points, bands at 4 k-points): 20 s on 4 vCPUs (AMD EPYC).", "Our DFT code, r²SCAN DFPT Γ-point phonons, permittivity and Born charges with their ground state (12 atoms, 72 k-points, 6×6×6 k-mesh for the density and further k-points of its own for the field's response): 2.7 min on 16 vCPUs (AMD EPYC).", "pydefect, finite-size charge corrections, 8 runs: 2 to 3 s each on 4 vCPUs (AMD EPYC), summing to 18 s.", "Its runs, timed or not, include those on the perfect crystal, and the semilocal search for the defect's structures."]}}